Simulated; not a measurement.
{"material": "amorphous As₂₇Te₆₄.₂Se₈.₈", "family": "chalcogenide glasses", "design": {"Ge": 0, "As": 27, "Sb": 0, "Si": 0, "Ga": 0, "chalcogens": {"Te": 88, "Se": 12}}, "nominal_atomic_percent": {"As": 27, "Te": 64.24, "Se": 8.76}, "method": "A learned potential (a NEP fitted to r²SCAN-D3) cooled 16 melts of about 400 atoms from 1400 K at 0.5 K/ps in LAMMPS. The melts were cooled under 0.1 GPa, which was then released. The densities and neighbours are the potential's, at 300 K, over the 16 that stayed amorphous. The mean coordination counts an atom's neighbours, which lie within 1.18 times the sum of the covalent radii. The neighbours are counted in the same way. The rest are means over small cells, which the potential quenched faster. r²SCAN-D3 in the DFT code relaxed the atoms without spin, in a cell whose volume the potential had set, and HSE06 was run on the result. A gap lies between a cell's highest filled and lowest empty levels at Γ. The gap without tail states leaves about four orbitals per hundred atoms out of each band. The formation energy is from the elements' crystals, with no correction. The quench is many orders of magnitude faster than any real melt's, and the glass has no hydrogen or pores, so a deposited film may be denser or lighter. This composition may crystallise or unmix when it is really melted. In tests r²SCAN-D3 lowered the potential's resting cells by 20 to 75 meV/atom, so the potential's structures are approximate.", "check_against_measurements": {"summary": "This method's density was compared with 44 bulk chalcogenide glasses. It was 5% low on average and 12% low at worst, and a change between any two was off by 4.4% (root mean square). Between like glasses of one series it did no better than keeping the volume of an atom constant. The error follows the composition, for a reason that is unchecked. Ge–As–Se glasses with at most 25% Ge and at least 60% Se were 6 to 10% too light and GeS₂ 12%, while selenides with 33 to 40% Ge were within 2%, glasses with Ga within about 3%, and tellurides 0 to 5% too light. The number density is the same quantity over the known mean mass, so it has the same errors. No deposited film was compared, and nor was any gap, formation energy or coordination number.", "properties": {"density": {"bar": "met", "least_change_taken_as_resolved": "13%"}, "number density": {"bar": "met", "least_change_taken_as_resolved": "13%"}}}, "density_g_per_cm3": {"mean": 5.428, "standard_error": 0.007}, "atoms_per_nm3": {"mean": 29.956, "standard_error": 0.037}, "mean_coordination": {"mean": 2.487, "standard_error": 0.008}, "formation_energy_ev_per_atom": {"mean": 0.1, "standard_error": 0.002}, "r2scan_gap_ev": {"mean": 0.441, "standard_error": 0.071}, "r2scan_gap_without_tail_states_ev": {"mean": 0.989, "standard_error": 0.023}, "hse06_gap_ev": {"mean": 0.664, "standard_error": 0.105}, "hse06_gap_without_tail_states_ev": {"mean": 1.323, "standard_error": 0.029}, "each_glass_density_g_per_cm3": [5.392, 5.459, 5.457, 5.404, 5.444, 5.464, 5.407, 5.409, 5.392, 5.437, 5.411, 5.461, 5.427, 5.393, 5.457, 5.435], "neighbours": {"As": {"As": {"number": 0.711, "distance_angstrom": 2.517}, "Se": {"number": 0.576, "distance_angstrom": 2.437}, "Te": {"number": 1.76, "distance_angstrom": 2.686}}, "Se": {"As": {"number": 1.779, "distance_angstrom": 2.437}, "Se": {"number": 0.007, "distance_angstrom": 2.333}, "Te": {"number": 0.239, "distance_angstrom": 2.671}}, "Te": {"As": {"number": 0.74, "distance_angstrom": 2.686}, "Se": {"number": 0.033, "distance_angstrom": 2.671}, "Te": {"number": 1.542, "distance_angstrom": 2.904}}}, "small_cells": {"asked": 6, "relaxed": 6, "with_hse06": 6, "whose_relaxation_ended_early": 0, "with_crystalline_order": 0}, "run_times": ["a learned potential's quench at 0.5 K/ps in LAMMPS, 4 melts to a run, 4 runs (400 atoms): 4,022 to 5,365 s each on 4 vCPUs (AMD EPYC, Intel Xeon).", "a learned potential's quench of 6 small cells in LAMMPS (81 atoms): 199 s on 4 vCPUs (AMD EPYC).", "r²SCAN-D3 relaxation, 6 runs (81 atoms): 356 to 1,059 s each on 16 vCPUs (AMD EPYC, Intel Xeon).", "r²SCAN-D3 single point, 6 runs (81 atoms): 9 to 55 s each on 16 vCPUs (AMD EPYC, Intel Xeon).", "HSE06 single point, 6 runs (81 atoms): 30 to 94 s each on 16 vCPUs (AMD EPYC, Intel Xeon)."]}